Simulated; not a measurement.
{"film": "amorphous In–Ga oxide (In:Ga = 2:1)", "defect": "two H in an oxygen vacancy", "method": "Plane-wave PAW DFT in VASP 6.6.1, with the potentials In_d, Ga_d_GW, Zn, O and H, at 450 eV, in a periodic amorphous cell of about 72 metal atoms, made self-consistent at the one k-point (¼, ¼, ¼). Each run begins with a rough one in PBEsol, which in a charged cell gives a BRMIX warning, as it starts from neutral atoms. Every run is a single point at a structure that r²SCAN relaxed in our DFT code, in a cell that a learned potential had quenched. A defect's structure is a minimum from a search about one site. It needn't be the lowest there, nor its charge the stable one. The cell has one defect for about 100 O, and a uniform background cancels any charge. Its O are matched to the perfect film's by the least movement, which also names any vacant site, and a distance from the defect is from the nearest of that site and its H. r²SCAN and LAK are meta-GGAs, and HSE06 is a screened hybrid. A shift is a core electron's binding energy, as XPS sees it, less its element's mean in the perfect cell. An initial-state shift has no hole, and is that of the depth of r²SCAN's 1s level, for the metals too. A shift with the hole comes from the cost in total energy of taking an electron from one atom's O 1s, In 3d, Ga 2p or Zn 2p shell and out of the cell, while the valence electrons relax, without spin, and the atoms and the other core electrons are held. That cost less the 1s level's depth is set against its mean over eight O, or two atoms of that metal, drawn at random from the perfect cell, and the difference is added to the initial-state shift. A defect's cell is aligned with the perfect one on the levels of the half of the atoms that lie furthest from the defect. The atoms described are any hydroxyl's O, the nearest metal to any H on metal and, where electrons are trapped, the nearby metal or pair of metals whose spheres gain most s electrons in r²SCAN. Beside an H, those must also match the metals that hold the electrons in our DFT code. If that leaves no O or no metal, the most changed one is added, which is that within 4 Å whose 1s level the defect moves most, up or down. In, Ga and Zn count as bonded to O within 2.65, 2.35 and 2.5 Å, and to H within 2.45, 2.2 and 2.25, and H to O within 1.3.", "film's_making": "The film is modelled by 8 cubic, periodic and stoichiometric cells of 180 atoms, with no surface and no hydrogen of their own. A learned potential cooled each from a melt, at 10 K/ps from 1,900 to 700 K, at no pressure. r²SCAN relaxed the cells to zero pressure, though a cube keeps a shear stress of about 1 GPa, and aged them: it put a vacancy (neutral, and +2) or a proton at each O, or a hydride beside each metal atom, relaxed, undid that and relaxed again, and kept any form that was over 0.04 eV lower with no O–O or metal–metal bond. A wider search can still find lower ones. A sputtered or ALD film isn't made so, and its structure may differ.", "known_errors": "An initial-state shift can have the wrong sign beside a defect: in our first 450 or so defects, r²SCAN's hole added 0.4 to 1.0 eV at a hydroxyl, and took 0.3 to 1.0 eV from a metal with trapped electrons, 0.2 ± 0.1 from a hydride's metal and 0.1 ± 0.2 from an O beside a vacancy. Beside a charged defect that was alone, with no free carriers, the shifts would be roughly 0.2 eV higher for each positive charge and lower for each negative one, which can be 100% of them, and that isn't added. The few drawn atoms leave the zero of the shifts with a hole unsure by about 0.04 eV, or 8% of a shift of 0.5 eV. In five defects' cells, a cutoff of 600 eV or four k-points moved r²SCAN's shifts by at most 0.01 eV, or 2% of their mean size. Between gases, such shifts were within about 5% of those of PySCF with all electrons, though each metal had only two or three gases. No larger cell was tried, and no second code has repeated a film.", "lab_check": "Against hydroxyls' measured O 1s shifts in eight crystalline hydroxides and oxyhydroxides, r²SCAN's were 14% (0.16 eV) off on average, mostly too small, which passes our bar of 25%. LAK's and HSE06's were 12% off. In amorphous InGaZnO₄, ZnGa₂O₄ and ZnAl₂O₄, seven separations of O 1s from a metal's line, less the same in that metal's own oxide, were 92% (0.23 eV) off in r²SCAN, which misses that bar, though the sources themselves scatter by 0.1 to 0.3 eV. The shifts of metal–metal bonds in GaSe and InSe had the right sign and were 33% too small, but are too few for a test. No shift at a vacancy or a hydride was checked.", "series": "XPS shifts: pairs of H in oxygen vacancies in amorphous In–Ga oxide (In:Ga = 2:1)", "cell": {"name": "cell 2, site 149", "atoms_with_no_defect": "In48 Ga24 O108", "side_Å": 13.15, "film's_density_g/cm³": 6.44}, "charge": "0", "hydrogen_is": "two H on metals", "metals_about_the_vacant_site_in_the_perfect_film": "In4", "atoms_within_4_Å_of_the_defect_or_described_below,_by_their_numbers_in_this_cell,_xyz_in_Å": "the vacant site: -0.03 -0.32 -0.03; H 179: 0.00 0.00 0.00; H 180: -1.40 -1.97 -0.78; In 5: 1.55 1.03 0.14; In 32: 0.38 -2.64 -1.19; In 20: -1.02 0.71 -1.73; In 34: -1.47 -1.91 1.36; In 42: -3.63 -1.53 -1.12; O 161: -3.28 -2.68 0.57; O 107: 0.45 -2.59 0.93; O 164: 0.12 -0.92 -2.56; O 167: 0.27 2.39 -1.12; O 80: -2.61 -0.60 -2.79; In 19: -1.44 -2.21 -3.53; O 96: -2.79 0.65 -0.51; O 108: 0.76 2.22 1.77; O 90: 2.47 -0.05 -1.66; O 142: -3.11 -3.37 -2.83; O 95: -0.06 -3.63 -3.02; O 145: -2.11 -0.15 2.28; O 149: 3.01 -0.44 0.97; O 125: 0.64 -0.51 3.11; O 84: 0.37 -4.86 -0.67; In 44: -0.76 1.26 3.14; In 21: 2.04 -1.94 2.26; O 144: -2.69 -5.28 -0.05; O 137: -2.00 2.54 1.70; In 0: -0.54 3.69 0.69; O 73: 2.51 -3.07 -1.04; Ga 50: 1.81 -0.49 -3.45; In 7: -0.84 -5.52 0.93", "atoms": [{"line": "O 1s of atom 96", "is": "the most changed O within 4 Å", "neighbours_(and_how_many_O_each_metal_has)": "In at 2.14 Å (7 O), In at 2.15 Å (5 O), In at 2.21 Å (6 O), In at 2.41 Å (6 O)", "from_the_defect_Å": 2.91, "in_the_perfect_film": "In at 2.05 Å (6 O), In at 2.08 Å (6 O), In at 2.10 Å (6 O)", "moved_from_there_Å": 0.45, "initial-state_shift_in_r²SCAN_eV": -0.07, "of_which_the_change_from_the_perfect_film_eV": 0.74, "shift_with_the_hole_eV": {"r²SCAN": -0.3, "LAK": -0.31, "HSE06": -0.29}}, {"line": "In 3d of atom 5", "is": "the nearest metal to an H on metal", "neighbours": "O at 2.17, 2.23, 2.23, 2.25 and 2.29 Å; H at 1.86 Å; nearest metal In at 3.19 Å", "from_the_defect_Å": 1.86, "in_the_perfect_film": "O at 2.08, 2.12, 2.24, 2.25, 2.25 and 2.35 Å; nearest metal In at 3.24 Å", "moved_from_there_Å": 0.06, "initial-state_shift_in_r²SCAN_eV": 0.4, "of_which_the_change_from_the_perfect_film_eV": 0.33, "shift_with_the_hole_eV": {"r²SCAN": 0.17, "LAK": 0.21, "HSE06": 0.16}}, {"line": "In 3d of atom 32", "is": "the nearest metal to an H on metal", "neighbours": "O at 2.12, 2.13, 2.18, 2.22 and 2.28 Å; H at 1.95 Å; nearest metal Ga at 2.95 Å", "from_the_defect_Å": 1.95, "in_the_perfect_film": "O at 2.17, 2.18, 2.24, 2.26, 2.26, 2.40 and 2.42 Å; nearest metal Ga at 2.94 Å", "moved_from_there_Å": 0.28, "initial-state_shift_in_r²SCAN_eV": 0.37, "of_which_the_change_from_the_perfect_film_eV": 0.16, "shift_with_the_hole_eV": {"r²SCAN": 0.18, "LAK": 0.21, "HSE06": 0.18}}], "other_atoms_within_4_Å": {"columns": "the atom (and its neighbours), its distance from the defect in Å, its initial-state shift in r²SCAN, and the change in that from the perfect film, in eV", "rows": ["In 20 (5 O and 1 H, was 6 O) 2.13 0.46 0.69", "In 34 (4 O and 1 H, was 6 O) 2.14 0.48 0.69", "In 42 (6 O and 1 H, was 6 O) 2.30 0.58 0.46", "O 161 (In2Ga, was In3) 2.41 -0.04 0.22", "O 107 (In3, was In3Ga) 2.51 0.17 0.36", "O 164 (In3Ga) 2.57 0.40 0.42", "O 167 (In4, was In5) 2.65 0.02 0.03", "O 80 (In3Ga) 2.72 0.27 0.20", "In 19 (5 O) 2.77 -0.07 0.08", "O 108 (In4) 2.94 0.01 0.22", "O 90 (In3Ga) 2.98 0.14 0.04", "O 142 (In3Ga) 3.02 0.03 -0.04", "O 95 (In3) 3.10 -0.41 0.16", "O 145 (In3Ga) 3.11 -0.01 -0.01", "O 149 (In4) 3.19 0.60 0.09", "O 125 (In3Ga, was In4Ga) 3.21 -0.29 -0.26", "O 84 (In3Ga) 3.39 0.30 0.43", "In 44 (7 O, was 6 O) 3.46 0.02 0.00", "In 21 (6 O) 3.49 -0.35 -0.08", "O 144 (In3Ga) 3.63 0.11 0.03", "O 137 (In3Ga, was In2Ga) 3.65 -0.30 0.28", "In 0 (7 O) 3.79 -0.09 0.23", "O 73 (In3Ga) 3.88 0.89 0.33", "Ga 50 (5 O) 3.88 -0.16 0.04", "In 7 (5 O) 3.98 0.21 0.28"]}, "initial-state_shifts_in_r²SCAN_of_the_cell's_107_O": {"mean_change_from_the_perfect_film_of_the_17_within_4_Å_eV": 0.19, "greatest_eV": {"here": 0.89, "at_the_same_sites_in_the_perfect_film": 0.73}, "number_over_+0.8_eV": {"here": 1, "at_the_same_sites_in_the_perfect_film": 0}}, "mean_seconds_for_one_hole_on_16_vCPUs,_with_the_last_two_starting_from_r²SCAN's_orbitals": {"the start in PBEsol": 297, "r²SCAN": 460, "LAK": 632, "HSE06": 2782}, "run_times": ["r²SCAN ground state, with core levels and field gradients, in VASP, 2 runs (180 to 181 atoms): 709 to 943 s each on 16 vCPUs (AMD EPYC, Intel Xeon).", "single points with a core hole in r²SCAN, then LAK, then HSE06, in VASP, 3 runs (181 atoms): 3,971 to 4,390 s each on 16 vCPUs (AMD EPYC, Intel Xeon).", "LAK ground state, with core levels and field gradients, in VASP (181 atoms): 831 s on 16 vCPUs (AMD EPYC).", "HSE06 ground state, with core levels and field gradients, in VASP (181 atoms): 2,388 s on 16 vCPUs (AMD EPYC)."]}